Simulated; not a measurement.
{"step": "Pt(CH2CHCH2)2* → Pt(CH2CHCH2)* + CH2CHCH2*", "covered_by": "Cl*, 9 in the cell, or 5.7 a nm²", "face": "PtSi(011)", "about": "Part of a network of reactions for the thermal atomic layer deposition of PtSi on itself. The slab was cut from the crystal at rev-vdW-DF2's lattice (a = 5.657, b = 3.626, c = 5.967 Å), and is 8.2 Å thick, with its lowest 50% of atoms held and Si outermost. In rev-vdW-DF2 it had the lowest surface energy of 37 endings of 9 low-index faces that aren't polar, each in its smallest cell, at chemical potentials midway between those of the film's equilibria with its two neighbouring solids. In rev-vdW-DF2's tests of this slab with Cl, CO and an adatom, a finer k-mesh than the energies' moved an energy of adsorption by up to 0.02 eV (1.4%), and more held layers by 0.11 eV (9.7%), where the percentages are of those energies' mean size.", "method": "Plane-wave PAW DFT in our DFT code. rev-vdW-DF2 made the structures and vibrations, from starts that learned potentials proposed, and r²SCAN+rVV10, optB88-vdW and RPBE are single points on those structures. optB88-vdW is close kin to rev-vdW-DF2, so their agreement shows little. RPBE has no dispersion, so it binds large fragments too weakly, to the slab and to each other. A star marks what is adsorbed. Energies are electronic, with no zero-point energy unless they say so. PET-MAD ran with D3 dispersion. The slab is Pt48Si48, with its lowest 48 atoms held, in a cell of 1.58 nm² by 27.5 Å, with a dipole correction. Its k-mesh is 2×2 shifted for structures and 2×2 shifted for energies, which are extrapolated from a Gaussian smearing of 0.2 eV. Each energy had a search for lower electronic states. rev-vdW-DF2's also tested for a magnet, and the other methods have spin only where it found one. In a bond or a structure the slab's atoms are marked (s) and the layer's (l), and z is from the slab's highest atom under the layer alone. Atoms count as bonded within 1.22 times the sum of their covalent radii plus 0.1 Å, and hollows of different stacking aren't told apart. Wavenumbers are with the slab held still, so by the reduced mass the stretch of a bond to one of its atoms is too low, by up to about half where that atom is much the lighter. The layer is held still too, so the stretch of a heavy atom's bond to one of its light atoms can be several times too low. The layer's copies are spectators, and whatever the equation names is added to them. Every structure has that same count, which stay whole on the slab but are arranged anew, and its energy is taken against the layer alone, as its own search arranged it, which needn't be the lowest way. What is added can squeeze the spectators into the rest of a small cell, which can cost more than on a wide face at this coverage. Only a metal atom that is added, bare or in a complex, may bond to spectators, and not if one of its ligands is their like. Any other bond to one counts as another species, and so as another step. Whether such a layer would form, or last at a process's temperature, isn't tested here. Each reactant and product is at its lowest found, in a cell of its own with the whole layer. But Pt(CH2CHCH2)2* was sought by landing the free molecule, so a lower form may lie behind a barrier. A path may pass through such a form, and the values still count from the given one.", "the_layer_alone_in_rev-vdW-DF2": {"copies_by_their_bonds": {"Cl to 1 Si": 8, "Cl to 1 Pt and 1 Si": 1}}, "search": "The learned potential PET-MAD began 32 scans, tried tops in 64 further arrangements of the spectators, and refined the lowest. DFT tried 3 of its lowest paths, and a lower one may exist. Moves between sites, of the spectators too, are taken to be faster than the step.", "known_errors": ["Against 15 barriers of small molecules on Ru, Rh, Ir and NiAl, derived from measurements (three are those of functionals that match molecular beams, one of them RPBE), the mean absolute error was 0.41 eV (46% of the mean size) in rev-vdW-DF2, 0.50 (55%) in r²SCAN+rVV10, 0.35 (39%) in optB88-vdW and 0.16 (18%) in RPBE. On average rev-vdW-DF2 put the 7 from the gas 0.56 eV (77%) too low, the 5 splittings on the surface 0.29 eV (31%) too low and the 3 recombinations 0.28 eV (22%) too high. In rev-vdW-DF2, 29 differences between them of over 0.2 eV (0.87 on average) were 58% off, and 86% had the right sign. So rev-vdW-DF2 missed our pass mark (0.2 eV and 25%, with differences under 50% off and 85% right in sign). RPBE met it. Trends between faces are barely tested. No measured case had a halogen, a precursor or a large ligand, or was on Mo or a silicide.", "In all 26 whole reactions that were checked against tabulated enthalpies (of metal halides, carbonyls and RuO₄), all four methods put the way from the gaseous precursor to the film too far uphill, by a mean 1.6 to 1.9 eV a molecule (47% to 57% of the mean size). Their spread doesn't show this error, and how it's shared among the steps is unknown.", "That check is of clean faces. Among spectators only two values were checked, water's binding among O on Ru and CO's barrier to burning among O on Rh (with 0.44 of a layer, against the measured 0.5), and the mean absolute error was 0.18 eV (20% of the mean size) in rev-vdW-DF2, 0.33 (37%) in r²SCAN+rVV10, 0.18 (21%) in optB88-vdW and 0.27 (30%) in RPBE. These are too few for a pass.", "A lower arrangement may exist. A fragment that is no step's reactant has seldom had such a start.", "Of 161 random states and tops on covered faces, a search twice as long from another seed found one lower by over 0.1 eV for 29 (18%), by 1.12 eV at most, and only a higher one for 25. It found one for 1 of the 2 that had none.", "In 14 random cases with no spin in the narrower cells, VASP's r²SCAN+rVV10 gave the saddles' heights over their two ends within 0.008 eV of this program's on average (1.0% of their mean size), and 0.04 eV at worst."], "outcome": "The top is a saddle that was converged on DFT's forces, with a negative curvature along its mode. DFT relaxations from its two sides gave the structures before and after it. Those could stop at 0.05 eV/Å, so either may be a shelf and no true minimum. The saddle's mode hardly changes the reacting Pt–C distance, so it's mainly another motion, such as a turn, a slide or an approach to the slab.", "top_above_the_reactants_eV": {"covered": {"r²SCAN+rVV10": 0.51, "optB88-vdW": 0.33, "RPBE": 0.11}, "clean": {"rev-vdW-DF2": 0.56, "r²SCAN+rVV10": 0.57, "optB88-vdW": 0.51, "RPBE": 0.4}}, "top_above_the_free_molecule_eV": {"covered": {"r²SCAN+rVV10": -0.32, "optB88-vdW": -0.43, "RPBE": 2.34, "signs": "differ, but only by RPBE's"}, "clean": {"rev-vdW-DF2": -3.32, "r²SCAN+rVV10": -3.88, "optB88-vdW": -3.42, "RPBE": -2.01}}, "rise_of_the_top_from_the_clean_face_eV": {"r²SCAN+rVV10": 3.56, "optB88-vdW": 2.99, "RPBE": 4.35, "signs": "agree"}, "rates": {"about": "By transition-state theory, at kT/h over the highest in free energy of the top and the two sides, with no tunnelling, diffusion or count of equivalent paths. Where two fragments meet, a constant is per site, and is to be multiplied by both coverages. The adsorbate's atoms vibrate harmonically on a rigid slab, with imaginary modes and those under 50 cm⁻¹ raised to that, which understates the entropy of what is loosely bound. They leave out the layer's own vibrations and the entropy of its arrangements. The products apart have no energy here, so no rise to them is counted.", "°C": [200, 300, 400], "forward": {"rev-vdW-DF2_zero_point_change_to_the_top_eV": -0.05, "rev-vdW-DF2_prefactor_over_the_top_at_300_°C_per_s": "9.5e+12", "log10_rate_constant_per_s": {"rev-vdW-DF2": [8.9, 9.7, 10.2], "r²SCAN+rVV10": [8.0, 8.9, 9.6], "optB88-vdW": [9.9, 10.5, 10.9], "RPBE": [12.3, 12.5, 12.6], "range": [4.3, 3.6, 3.0], "range_without_RPBE": [1.9, 1.6, 1.3]}}, "from_the_gas": {"about": "Of an ideal gas that is trapped at every collision, and then either leaves or takes this step, on 15 sites a nm². It assumes a free way to where the path begins, which may be a ready hole in the layer, so the real chance may be orders of magnitude lower.", "collisions_per_site_and_s_at_10_Pa": [4800.0, 4400.0, 4100.0], "log10_chance_per_collision_if_the_way_in_is_free": {"rev-vdW-DF2": [-3.7, -4.0, -4.1], "r²SCAN+rVV10": [-2.9, -3.3, -3.5], "optB88-vdW": [-1.7, -2.3, -2.7], "RPBE": [-31.2, -26.7, -23.5], "range": [29.5, 24.4, 20.8], "range_without_RPBE": [2.0, 1.7, 1.4]}}}, "in_rev-vdW-DF2": {"apart": {"Pt(CH2CHCH2)2*": "Pt to 2 Pt and 1 Si; C to 1 Si (×2)"}, "along_the_path": {"before": {"eV_against_the_top_on_the_structures_mesh": -0.41, "parting_Pt1–C13_Å": 2.38, "bonded": "Pt to 2 Pt and 1 Si; C to 1 Si (×2); Pt to a spectator's Cl"}, "top": {"eV_against_the_top_on_the_structures_mesh": 0.0, "parting_Pt1–C13_Å": 3.43, "bonded": "Pt to 2 Pt and 1 Si; C to 1 Si (×2); Pt to a spectator's Cl"}, "after": {"eV_against_the_top_on_the_structures_mesh": -0.12, "parting_Pt1–C13_Å": 3.8, "bonded": "Pt to 2 Pt and 1 Si; C to 1 Si (×2); Pt to a spectator's Cl"}}, "at_the_top": {"bonds_to_the_slab_Å": {"Pt1–Si(s)": [2.27], "Pt1–Pt(s)": [2.71, 2.78], "C7–Si(s)": [1.92], "C15–Si(s)": [1.9]}, "own_bonds_Å": {"Pt1–C2": 2.21, "Pt1–C5": 2.29, "C2–C5": 1.4, "C5–C7": 1.49, "C10–C13": 1.34, "C13–C15": 1.48}, "bader_charge_e": -1.41, "bader_charges_e": {"Pt1": -0.41, "C2": -0.08, "C5": -0.04, "C7": -0.63, "C10": -0.04, "C13": -0.04, "C15": -0.67}, "work_function_eV": {"the_layer_alone": 5.52, "with_it": 5.27}, "wavenumbers_cm-1": "63i 88 97 105 124 135 150 152 198 211 224 313 362 382 395 474 564 661 714 716 765 896 901 928 932 956 977 1020 1025 1110 1114 1182 1182 1233 1274 1351 1369 1394 1408 1487 1625 2921 2943 2967 2980 3003 3027 3033 3039 3117 3132", "to_the_nearest_spectators_Å": ["Pt1–Cl(l) 2.56", "H16–Cl(l) 2.32", "H17–Cl(l) 2.57"], "structure_Å": "Pt1 0.00 0.00 0.87; C2 -0.77 -0.55 2.87; H3 -1.60 0.11 3.15; H4 0.10 -0.54 3.52; C5 -1.02 -1.67 2.07; H6 -0.26 -2.46 2.03; C7 -2.36 -2.07 1.55; H8 -2.65 -3.04 1.99; H9 -3.13 -1.31 1.80; C10 -0.69 3.66 3.02; H11 -1.42 3.10 3.62; H12 -0.84 4.74 2.95; C13 0.32 3.05 2.40; H14 0.44 1.96 2.50; C15 1.35 3.75 1.59; H16 2.37 3.40 1.81; H17 1.31 4.84 1.76; Pt(s) -0.61 -1.22 -1.55; Pt(s) 0.99 1.31 -1.28; Si(s) -1.67 1.22 -0.04; Si(s) -2.50 -2.27 -0.35; Si(s) 1.14 3.58 -0.30; Cl(l) 2.25 -1.05 1.51; Cl(l) 4.40 2.53 1.11; Cl(l) 1.91 7.32 1.55"}}, "notes": ["In RPBE the reactant lies above the free molecule at this structure, so barriers and rates from that state mean little there."], "doubts": ["The barrier to getting through the layer from the gas has no estimate here, and may be what limits this step."], "run_times": ["a search for a fragment's layers with the learned potential PET-MAD (120 atoms): 2,849 s on 16 vCPUs (AMD EPYC).", "anneals by molecular dynamics, and relaxations with a learned potential, and not DFT (105 atoms): 107 s on one shared H100.", "relaxations with a learned potential, and not DFT (105 atoms): 1 s on one shared H100.", "rev-vdW-DF2 relaxation of a slab in our DFT code, 3 runs (105 atoms): 108 to 504 s each on 16 vCPUs (AMD EPYC, Intel Xeon).", "rev-vdW-DF2 single point on a slab in our DFT code, with a search for lower electronic states, 4 runs (105 to 122 atoms): 89 to 757 s each on 16 vCPUs (AMD EPYC, Intel Xeon).", "a search for a fragment's poses with the learned potential PET-MAD (113 atoms): 1,345 s on 16 vCPUs (AMD EPYC).", "a search for a step's saddles with the learned potential PET-MAD, 2 runs (113 to 122 atoms): 1,325 to 2,127 s each on 16 vCPUs (AMD EPYC, Intel Xeon).", "a search for a fragment's poses among spectators with the learned potential PET-MAD (122 atoms): 1,390 s on 16 vCPUs (AMD EPYC).", "rev-vdW-DF2 search for a saddle and its ends in our DFT code, with the learned potential PET-MAD choosing the steps (122 atoms): 2,133 s on 16 vCPUs (AMD EPYC).", "r²SCAN+rVV10 single point on a slab in our DFT code, with a search for lower electronic states, 2 runs (105 to 122 atoms): 147 to 297 s each on 16 vCPUs (AMD EPYC, Intel Xeon).", "optB88-vdW single point on a slab in our DFT code, with a search for lower electronic states, 2 runs (105 to 122 atoms): 31 to 119 s each on 16 vCPUs (AMD EPYC, Intel Xeon).", "RPBE single point on a slab in our DFT code, with a search for lower electronic states, 2 runs (105 to 122 atoms): 33 to 114 s each on 16 vCPUs (AMD EPYC, Intel Xeon).", "rev-vdW-DF2 force constants of an adsorbate by finite differences in our DFT code, 3 runs (122 atoms): 1,288 to 2,797 s each on 16 vCPUs (Intel Xeon)."]}